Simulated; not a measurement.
{"material": "P6₃/mmc Zr(10-11) on Fm-3m TbTe(100)", "family": "joints between two conductors", "design": {"substrate": "TbTe", "film": "Zr", "fit": 1}, "method": "One abrupt interface between two stoichiometric slabs in vacuum, at 0 K, with the film strained to the substrate. Indices are on the axes of each space group's standard setting. Each crystal was relaxed beforehand in r²SCAN+rVV10 in VASP. The learned potential PET-MAD ranked its faces and endings, and with D3 chose the arrangement, and but for magnetic metals and some other magnets set the film's thinning and inner displacements and each slab's far face, which DFT holds as they are. r²SCAN+rVV10 in our DFT code (PAW, 480 eV, dipole correction) relaxed up to 6 Å on each side of the interface, and the same atoms of each slab alone, for up to three pairs of endings. The values are those of the pair with the highest work of separation less the cost of its two cuts, which is the potential's less what the bare slabs gain in DFT.", "check_against_measurements": {"summary": "The works were compared with published values for 30 pairs. The 6 pairs of solid elements, whose values rest on estimated surface energies, were 0.27 J/m² off (root mean square), but the 24 of a metal on a carbide, nitride or boride, mostly measured as liquid drops and then raised by 28% (the median by which the solid metals' calculated surface energies exceed their liquids' measured surface tensions), were 1.3 J/m² too high on average, and their differences hardly beat predicting none (1.15 against 1.26 J/m²). The work functions of 41 faces, nearly all of elements, were 0.31 eV off, and 0.11 eV too low on average. Works between other compounds, and the distance, are unchecked. About a fifth of the library was added after this comparison: most of its magnets, ordered alloys and semimetals, every crystal of over 24 atoms, and those with Pr, Nd or a noble gas.", "properties": {"work of separation": {"bar": "missed, with an error in a change of 1.18 J/m², against a bar of 0.45 and 1.44 for predicting no change", "least_change_taken_as_resolved": "1.45 J/m²"}, "contact potential": {"bar": "missed, with an error in a change of 0.41 eV, against a bar of 0.30 and 0.82 for predicting no change", "least_change_taken_as_resolved": "0.45 eV"}}}, "known_limit": "Where our DFT code holds a lanthanide's 4f shell in the core, it uses pslibrary's PAW files with an added f projector. That projector was set by agreement with VASP, so a repeat in VASP isn't wholly independent.", "warnings": ["The 4f electrons of Tb are held in the core, as for a trivalent atom, by pslibrary's PAW files with an added f projector that was set by agreement with VASP.", "Nothing tests how far the two crystals would react in time, or whether this interface could be grown. Other faces, endings or oxygen contents can give very different values."], "substrate": {"formula": "TbTe", "space_group": "Fm-3m", "lattice_lengths_A": [6.145, 6.145, 6.145], "face": "(100)", "cells_in_the_ending": 1, "outer_planes_before_relaxing": "TbTe, TbTe at 3.1 Å", "on_the_relaxed_bare_face": "each element's outermost atom lies at a depth of 0.0 Å for Te and 0.7 Å for Tb", "bare_work_function_eV": 3.3}, "film": {"formula": "Zr", "space_group": "P6_3/mmc", "lattice_lengths_A": [3.236, 3.236, 5.14], "face": "(10-11)", "cells_in_the_ending": 1, "outer_planes_before_relaxing": "Zr, Zr at 0.4 Å, Zr at 2.5 Å, Zr at 2.9 Å", "note": "The lattice lengths are the unstrained crystal's, and the bare levels the strained film's.", "bare_work_function_eV": 3.88}, "fit": "3 cells of Zr(10-11) on 3 of TbTe(100), with [2-1-1-3] along [001], in 56.6 Å² and 54 atoms; the film is strained by +2.6% and −2.9% in the plane and +0.1% along its normal", "values": {"work_of_separation_J_per_m2": 1.98, "shortest_distance_across_A": 2.89, "contact_potential_eV": 0.58}, "standard_errors": {}, "definitions": {"work_of_separation_J_per_m2": "The energy to part the interface into two relaxed slabs, with the film still strained.", "shortest_distance_across_A": "The shortest distance between an atom of the substrate and one of the film.", "contact_potential_eV": "The film's work function less the substrate's, on the bare faces that join."}, "search": ["the learned potential PET-MAD, with D3's dispersion, relaxed 32 placings, and has a work of separation of 1.94 J/m² for this one", "TbTe ends, before relaxing and in one cell of its face, in TbTe, TbTe at 3.1 Å", "Zr ends, before relaxing and in one cell of its face, in Zr, Zr at 0.4 Å, Zr at 2.5 Å, Zr at 2.9 Å", "the potential has no spin, and was given Y in place of Tb"], "other_endings": [], "bonding": "shortest distance across 2.89 Å (Zr–Te, the film's atom first); contacts within 1.17 times their covalent radii and 0.7 Å of both atoms' shortest: Zr–Te 17.7 per nm² at 2.89–3.32 Å, Zr–Tb 14.1 per nm² at 3.30–3.74 Å", "structure": {"cell_A": [[4.345, 4.345, 0.0], [-8.691, 4.345, 0.0], [0.0, 0.0, 35.84]], "symbols": "Tb Te Tb Te Tb Te Tb Te Tb Te Tb Te Tb Te Tb Te Tb Te Tb Te Tb Te Tb Te Zr Zr Zr Zr Zr Zr Zr Zr Zr Zr Zr Zr Zr Zr Zr Zr Zr Zr Zr Zr Zr Zr Zr Zr Zr Zr Zr Zr Zr Zr", "substrate_atoms": 24, "positions_from_the_learned_potential_A": [[-2.16, 6.48, 7.49], [-4.33, 4.3, 6.87], [-4.33, 4.3, 9.97], [-2.15, 6.48, 10.43], [-2.11, 6.55, 13.67], [-4.29, 4.38, 13.14], [-4.52, 4.15, 16.18], [-2.36, 6.39, 16.72], [-6.5, 6.48, 7.49], [-4.33, 8.65, 6.87], [-4.33, 8.65, 9.97], [-6.5, 6.48, 10.43], [-6.53, 6.46, 13.68], [-4.36, 8.65, 13.11], [-4.32, 8.64, 16.12], [2.13, 2.18, 16.76], [-2.16, 2.13, 7.49], [0.02, 4.3, 6.87], [0.02, 4.3, 9.97], [-2.15, 2.13, 10.43], [-2.22, 2.12, 13.56], [-0.02, 4.28, 13.19], [0.14, 4.58, 16.26], [-1.92, 2.27, 16.56], [0.08, 4.4, 28.97], [-1.55, 1.84, 28.59], [-3.92, 2.14, 26.72], [-1.27, 3.91, 26.21], [-2.1, 1.49, 24.18], [-0.85, 5.99, 23.78], [-1.61, 3.57, 21.75], [1.09, 5.21, 21.37], [-1.09, 5.69, 19.36], [-3.04, 3.25, 19.07], [-5.72, 2.95, 28.97], [-2.99, 4.74, 28.59], [-5.37, 5.04, 26.72], [-2.72, 6.81, 26.21], [-3.55, 4.39, 24.18], [-6.64, 4.54, 23.78], [-3.11, 6.46, 21.71], [-4.81, 3.78, 21.38], [-6.93, 4.24, 19.09], [-4.45, 6.12, 18.93], [-7.16, 5.85, 28.97], [-4.44, 7.63, 28.59], [1.88, 3.59, 26.72], [0.18, 1.02, 26.21], [-5.0, 7.29, 24.18], [0.6, 3.09, 23.78], [-0.18, 0.61, 21.62], [-6.26, 6.64, 21.32], [0.15, 2.7, 19.14], [2.6, 4.53, 18.88]], "relaxed_positions_A": [[-2.16, 6.48, 7.49], [-4.33, 4.3, 6.87], [-4.33, 4.3, 9.97], [-2.15, 6.48, 10.43], [-2.15, 6.5, 13.68], [-4.32, 4.34, 13.15], [-4.51, 4.09, 16.23], [-2.36, 6.35, 16.77], [-6.5, 6.48, 7.49], [-4.33, 8.65, 6.87], [-4.33, 8.65, 9.97], [-6.5, 6.48, 10.43], [-6.5, 6.48, 13.71], [-4.34, 8.66, 13.13], [-4.28, 8.62, 16.17], [2.18, 2.16, 16.82], [-2.16, 2.13, 7.49], [0.02, 4.3, 6.87], [0.02, 4.3, 9.97], [-2.15, 2.13, 10.43], [-2.19, 2.13, 13.58], [-0.0, 4.29, 13.19], [0.13, 4.54, 16.3], [-1.92, 2.21, 16.6], [0.08, 4.44, 29.03], [-1.55, 1.88, 28.64], [-3.92, 2.19, 26.77], [-1.27, 3.96, 26.26], [-2.11, 1.54, 24.24], [-0.85, 6.03, 23.83], [-1.62, 3.61, 21.8], [1.06, 5.24, 21.43], [-1.15, 5.7, 19.43], [-3.0, 3.18, 19.11], [-5.72, 3.0, 29.03], [-3.0, 4.78, 28.64], [-5.37, 5.08, 26.77], [-2.72, 6.85, 26.26], [-3.56, 4.43, 24.24], [-6.64, 4.58, 23.83], [-3.1, 6.51, 21.79], [-4.82, 3.84, 21.4], [-6.9, 4.22, 19.1], [-4.41, 6.08, 19.01], [-7.17, 5.89, 29.03], [-4.44, 7.68, 28.64], [1.87, 3.63, 26.77], [0.17, 1.06, 26.26], [-5.0, 7.33, 24.24], [0.6, 3.13, 23.83], [-0.18, 0.65, 21.68], [-6.29, 6.65, 21.37], [0.12, 2.67, 19.19], [2.61, 4.51, 18.93]], "largest_force_eV_per_A": 0.078}, "run_times": ["structure search with the learned potential PET-MAD and D3 (54 atoms): 103 s on 16 vCPUs (AMD EPYC).", "r²SCAN+rVV10 relaxation of a slab in our DFT code, 3 runs (24 to 54 atoms): 68 to 216 s each on 16 vCPUs (Intel Xeon).", "r²SCAN+rVV10 single point of a slab in our DFT code, 3 runs (24 to 54 atoms): 39 to 181 s each on 16 vCPUs (Intel Xeon)."]}